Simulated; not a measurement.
{"formula": "CoP", "space_group": "Pnma", "property": "magnetic moments under pressure", "method": {"name": "r²SCAN, from cells of slightly less and more volume with the shape and atoms relaxed, at 0 K", "program": "dft", "known_error": "In our tests of r²SCAN on three strongly magnetic metals, the net moment's fall with pressure was within 12% of the measured one in two of them, but three times too small in YFe₂, and in 29 crystals whose d ln m/d ln V was 1 or more, another meta-GGA found no magnetic order in half, and typically differed by a factor of two in the rest."}, "caution": "The crystal's structure or ground state is in some doubt; see the notes after the results.", "structure": {"cell": {"a": 5.004, "b": 3.259, "c": 5.546}, "sites": [["Co", "4c", -0.0015, 0.25, 0.2014], ["P", "4c", 0.1923, 0.25, 0.581]], "relaxed_in": "r²SCAN", "starting_structure": "a measured one from the Crystallography Open Database"}, "values": {"log_moment_slope_with_log_volume": 1.77, "hydrostatic_bulk_modulus_GPa": 199}, "ground_state": {"method": "r²SCAN", "program": "dft", "energy_above_hull_meV_per_atom": 0, "magnetic_order": "ferromagnetic"}, "notes_on_the_results": {"notes": ["With 2% less and more volume (steps of 0.02 in ln V), and the shape and atoms relaxed, in the same magnetic order, the pressure changes by +4.16 and −3.79 GPa, which is a bulk modulus of 199 GPa. Each 1% of volume changes a by 0.31%, b by 0.33% and c by 0.36%.", "The integral of the spin density's size, which is 0.18 μB per atom, changes by −3.49% when squeezed and by +3.58% when stretched, so d ln m/d ln V is 1.77. The net moment changes by −0.009 and +0.009 μB per formula unit.", "The remaining notes are on the crystal's structure and ground state.", "Learned potentials relaxed some other structures of this formula and put them higher, and DFT didn't calculate them, so one may still be lower.", "DFT often gives a metal weak moments that the real one lacks, so this one's may not be real."]}, "run_times": {"this_property": ["r²SCAN relaxation in a fixed cell, 6 runs (8 atoms, 924 k-points, spin-polarised): from 10 s (1 step) to 31 s (4 steps) on 16 vCPUs, summing to 2.0 min."]}}